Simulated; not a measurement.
{"formula": "Bi6Cr2O15", "space_group": "Ccc2", "property": "vacancy", "of": {"defect": "Cr vacancy", "charge": 0}, "method": {"name": "r²SCAN supercell, relaxed in a fixed cell", "program": "dft", "known_error": "In 25 pure metals the vacancy's energy was 0.3 eV from the measured one on average and up to 1.1 eV off, and five vacancies other than O's in compounds with a gap were 0.2 to 1.1 eV too low; no alloy or metallic compound was checked, and of magnetic compounds only two oxides, whose O vacancies were 0.3 and 0.9 eV too high."}, "notes": ["It is in a supercell of 92 atoms that repeats every 11.8 Å.", "In the compound the chemical potential of Cr is at most its element's, and wherever it is lower, the vacancy costs less by as much.", "Only the neutral defect was calculated, though in a crystal with a gap a charged one may cost less.", "The values leave out spin–orbit coupling."], "caution": "Some of these results are doubtful; see the notes after them.", "values": {"formation_energy_with_its_atom_put_in_its_element_eV": 9.82, "element_as": "antiferromagnetic bcc Cr (space group Im-3m)", "change_of_net_moment_muB": 0.0}, "structure": {"cell": {"a": 12.466, "b": 19.912, "c": 5.921}, "sites": [["Bi", "8d", 0.0993, 0.2015, -0.0005], ["Bi", "8d", 0.1081, 0.0642, 0.3989], ["Bi", "8d", 0.1817, 0.4326, 1], ["Cr", "8d", 0.131, 0.3378, 0.5285], ["O", "4a", 0, 0, 0.2231], ["O", "8d", 0.0104, 0.1568, 0.2768], ["O", "8d", 0.0493, 0.275, 0.5871], ["O", "8d", 0.0679, 0.4088, 0.5349], ["O", "8d", 0.1555, 0.097, 0.0517], ["O", "8d", 0.1867, 0.3279, 0.2794], ["O", "8d", 0.2245, 0.3408, 0.7301], ["O", "8d", 0.2478, 0.4982, 0.2642]], "relaxed_in": "r²SCAN", "starting_structure": "a calculated one from the Materials Project"}, "ground_state": {"method": "r²SCAN", "program": "dft", "energy_above_hull_meV_per_atom": 0, "magnetic_order": "none"}, "notes_on_the_results": {"notes": ["With no atom moved, it would take 19.93 eV in a run without spin, and perhaps far less with spin.", "Relaxing moves the nearest atoms: 4 O by between 1.14 Å inwards and 0.18 Å outwards. That counts only the distance from the site, and the whole move is up to 1.55 Å. The distances that shorten by 0.4 Å or more, to under 3.6 Å, are 3 O–O from 2.69 to 1.43 Å, 1 Bi–O from 3.43 to 3.00 Å, 1 Bi–O from 4.75 to 3.15 Å, 1 Bi–O from 4.63 to 3.27 Å, 1 Bi–O from 4.98 to 3.50 Å, 1 Cr–O from 4.09 to 3.46 Å and 5 more, which may include new bonds.", "The crystal's gap in r²SCAN is 2.53 eV, and the vacancy leaves 4.0 electrons in it, about 0.6 eV above the valence band.", "A learned potential (PET-OMat) gave DFT its first guess. It also pushed the atoms around this vacancy to look for other minima, and the lowest that it reached in that way led DFT to a higher form. Eight further starting structures for DFT had a new bond between two of the vacancy's anions, or one anion moved into the empty site. One of the first kind gave the lowest form. Also relaxed: the same site from a starting structure with an anion in the empty site, 0.04 eV higher (its largest move is O's 1.79 Å, its shortest new contact is O–O at 1.41 Å and its highest filled level lies about 0.7 eV above the valence band); the same site from a starting structure with bonded anions, 0.08 eV higher (its largest move is O's 1.66 Å, its shortest new contact is O–O at 1.41 Å and its highest filled level lies about 0.8 eV above the valence band); the same site from the undistorted crystal, 0.49 eV higher (its largest move is O's 1.61 Å, its shortest new contact is O–O at 1.42 Å and its highest filled level lies about 1.0 eV above the valence band); the same site from its first guess, 0.58 eV higher; the same site from a starting structure with an anion in the empty site, 0.70 eV higher; the same site from a starting structure with bonded anions, 0.77 eV higher; the same site from a pushed guess, 0.80 eV higher; the same site from a starting structure with an anion in the empty site, 0.97 eV higher.", "The remaining notes are on the crystal's structure and ground state.", "Without spin–orbit coupling, a wide gap in r²SCAN of an oxide of Bi is typically within about 10% of the measured edge of absorption."]}, "run_times": {"this_property": ["The learned potential PET-OMat, relaxations of a supercell with a vacancy (91 atoms, 1 defect position): 5.0 min on 16 vCPUs (AMD EPYC).", "r²SCAN relaxation in a fixed cell, 21 runs (9 k-points): from 1.8 min (91 atoms, 20 steps) to 33 min (91 atoms, spin-polarised, 46 steps) on 16 vCPUs, summing to 3.3 h.", "r²SCAN single point, 28 runs: from 37 s (46 atoms, 32 k-points) to 3.9 min (91 atoms, 9 k-points, spin-polarised) on 16 vCPUs, summing to 60 min.", "r²SCAN single point (46 atoms, 18 k-points): 82 s on 4 vCPUs (Intel Xeon).", "Together these used 70 vCPU-hours.", "Its runs, timed or not, include those on the perfect crystal, but not any shared ones behind its element's energy."]}}